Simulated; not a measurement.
{"formula": "Ba4Se2IBr", "space_group": "P2/m", "property": "band gap", "method": {"name": "HSE06, without phonons or spin–orbit coupling, but for the values that name the coupling", "program": "dft", "known_error": "In our tests HSE06 closed several narrow gaps, of up to 0.3 eV, and an optical one of 0.75 eV. A zero can also be false where the real crystal has a lower symmetry."}, "notes": ["The calculation keeps the crystal's symmetry, so it could miss a gap that needs orbitals or charges to order, or atoms to pair."], "values": {"band_gap_eV": 0.0, "band_gap_with_spin_orbit_eV": 0.0}, "structure": {"cell": {"a": 8.118, "b": 4.69, "c": 8.251, "beta": 109.15}, "sites": [["Ba", "2m", 0.2635, 0, 0.7769], ["Ba", "2n", 0.2465, 0.5, 0.2259], ["Se", "1a", 0, 0, 0], ["Se", "1e", 0.5, 0.5, 0], ["I", "1f", 0, 0.5, 0.5], ["Br", "1g", 0.5, 0, 0.5]], "relaxed_in": "r²SCAN+rVV10", "starting_structure": "a calculated one from the Alexandria database"}, "ground_state": {"method": "r²SCAN+rVV10", "program": "dft", "energy_above_hull_meV_per_atom": 15, "band_gap_eV": 0.0, "band_gap_with_spin_orbit_eV": 0.0, "magnetic_order": "none"}, "notes_on_the_results": {"notes": ["When HSE06 is made self-consistent with spin–orbit coupling, there is still no gap."]}, "run_times": {"this_property": ["HSE06 single point with band energies (8 atoms, 54 k-points, bands at 11 k-points): 43 s on 16 vCPUs (Intel Xeon).", "r²SCAN+SOC single point with band energies (8 atoms, 96 k-points, with a search for the band edges over many further k-points): 23 s on 16 vCPUs (Intel Xeon).", "HSE06+SOC single point with band energies (8 atoms, 54 k-points, bands at 2 k-points): 3.8 min on 32 vCPUs (Intel Xeon).", "r²SCAN single point (8 atoms, 32 k-points): 9 s on 4 vCPUs (Intel Xeon).", "r²SCAN single point (8 atoms, 324 k-points): 13 s on 16 vCPUs (Intel Xeon).", "r²SCAN single point with band energies (8 atoms, 144 k-points, bands at 236 k-points): 19 s on 16 vCPUs (Intel Xeon).", "Together these used 2.5 vCPU-hours."]}}